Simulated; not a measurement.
{"formula": "NaCeO(AsO4)", "space_group": "C2/c", "property": "effective masses", "method": {"name": "r²SCAN without spin–orbit coupling or phonons, as the bare bands' conductivity masses, averaged over each edge's carriers at 300 K", "program": "The DFT code and BoltzTraP2 26.3.1"}, "notes": ["A carrier's mass is the harmonic mean over directions.", "The distance to the next band is the least at one k-point, among the states within 0.1 eV of the edge.", "Values are capped at 50 mₑ. A heavier mass is only rough, and the interpolation's noise can make it far too light.", "Coordinates of k are in the reciprocal axes of the conventional cell.", "The remaining notes are on the crystal's structure and ground state.", "The gap in r²SCAN is typically 20 to 30% too narrow, by our tests."], "caution": "Some of these results are doubtful; see the notes after them.", "structure": {"cell": {"a": 7.249, "b": 9.364, "c": 7.821, "beta": 112.69}, "sites": [["Na", "4e", 0, 0.3319, 0.25], ["Ce", "4a", 0, 0, 0], ["As", "4e", 0, 0.6716, 0.25], ["O", "4e", 0, 0.0839, 0.25], ["O", "8f", 0.1065, 0.2234, 0.6371], ["O", "8f", 0.1675, 0.4382, 0.9042]], "relaxed_in": "r²SCAN", "starting_structure": "a calculated one from the Alexandria database"}, "values": {"electron_mass_mₑ": "over 50", "electron_masses_by_direction_mₑ": {"at 6° from c": "over 50", "at 6° from the normal to the bc plane": "over 50", "along b": "over 50"}, "electron_density_of_states_mass_mₑ": "over 50", "conduction_bottom_at": "Γ", "distance_to_the_next_conduction_band_eV": 0.0, "hole_mass_mₑ": 2.1, "hole_masses_by_direction_mₑ": {"along c": 0.7, "along b": 46, "normal to the bc plane": "over 50"}, "hole_density_of_states_mass_mₑ": 7.7, "effective_density_of_valence_states_at_300_K_per_cm3": 5.4e+20, "valence_top_at": "Γ", "distance_to_the_next_valence_band_eV": 0.42}, "ground_state": {"method": "r²SCAN", "program": "dft", "energy_above_hull_meV_per_atom": 38, "magnetic_order": "none"}, "notes_on_the_results": {"notes": ["Electrons, whose edge lies at Γ: 180 mₑ at 6° from c, 580 at 6° from the normal to the bc plane and 640 along b, with a harmonic mean of 340. Their density-of-states mass, with all bands and valleys, is 52 mₑ. At the edge's own wavevector, the next band lies 0.03 eV higher. Among the states within 0.1 eV of the edge, that vertical distance falls to zero.", "Holes, whose edge lies at Γ: 0.70 mₑ along c, 45.6 along b and 110 normal to the bc plane, with a harmonic mean of 2.06. Their density-of-states mass, with all bands and valleys, is 7.75 mₑ. At the edge's own wavevector, the next band lies 0.51 eV lower. Among the states within 0.1 eV of the edge, that vertical distance falls to about 0.42 eV.", "With spin–orbit coupling the conduction bottom is at the zone-boundary point k = (0, 1, 0), so the electrons' masses may differ from these.", "The gap of these bands, 2.34 eV, is well under HSE06's with spin–orbit coupling, 3.94, so their edges may be other states than the real ones, or have other shapes.", "The conduction band may be cerium's 4f, which r²SCAN misplaces.", "A check of the slopes at some points suggests that the interpolation makes the electrons about 12% too heavy."], "on_the_method": {"known_error": "We have no test on bands as narrow as its electrons', whose masses depend strongly on the functional, and whose real carriers often hop as small polarons."}}, "run_times": {"this_property": ["r²SCAN single point with band energies, 5 runs (16 atoms, 45 k-points): from 11 s (bands at 72 k-points) to 31 s (bands at 320 k-points) on 16 vCPUs, summing to 86 s.", "r²SCAN single point with band energies (16 atoms, 45 k-points, bands at 1 k-point): 22 s on 4 vCPUs (Intel Xeon).", "BoltzTraP2, band interpolation and Boltzmann transport (16 atoms, 13 bands, 592 irreducible k-points): 8 s on 4 vCPUs (Intel Xeon).", "Together these used 25 vCPU-minutes."]}}